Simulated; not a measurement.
{"formula": "C10H10N4O6", "space_group": "Fdd2", "property": "refractive index and optical absorption", "method": {"name": "r²SCAN+rVV10 by independent particles, moved to HSE06's gap, without excitons, local fields, phonons or spin–orbit coupling", "program": "dft", "known_error": "In our tests on three crystals of molecules or rare-gas atoms the refractive index was 6 to 9% too high, partly because their relaxed cells are denser than the measured ones."}, "notes": ["Local fields, which are strong in a molecule or a molecular ion, would lower the index most along its bonds, and can halve the birefringence, though they hardly changed a carbonate's.", "The onsets rest on HSE06's gap, which is too narrow in such crystals, and leave out excitons, which lower a real edge and so take back much of that error, or reverse it. In our two tests, that gap lay 0.3 and 0.4 eV above the measured edge of absorption.", "Coordinates of k are in the reciprocal axes of the conventional cell.", "The remaining notes are on the crystal's structure and ground state.", "In a crystal of molecules, the gap in r²SCAN+rVV10 was typically 35 to 45% narrower than by G₀W₀ in our tests."], "caution": "Some of these results are doubtful; see the notes after them.", "values": {"refractive_index_at_long_wavelengths": 1.76, "electronic_permittivity": 3.1, "refractive_index_at_589_nm": 1.8, "refractive_index_at_589_nm_by_polarisation": {"along a": 1.98, "along b": 1.87, "along c": 1.53}, "birefringence_at_long_wavelengths": 0.411, "birefringence_at_589_nm": 0.455, "abbe_number": 24, "onset_of_direct_absorption_at_1_per_μm_eV": 3.44, "onset_above_band_gap_eV": 0.05, "onset_of_direct_absorption_at_10_per_μm_eV": 4.75, "direct_absorption_at_589_nm_per_μm": 0, "efficiency_of_an_ideal_solar_cell_0.5_μm_thick_by_direct_absorption_percent": 1.2}, "structure": {"cell": {"a": 23.368, "b": 27.075, "c": 3.499}, "sites": [["C", "16b", 0.0312, 0.0038, 0], ["C", "16b", 0.054, 0.0494, 0.1074], ["C", "16b", 0.0681, 0.4658, 0.3896], ["C", "16b", 0.1124, 0.0559, 0.1001], ["C", "16b", 0.1238, 0.2247, 0.131], ["H", "16b", 0.0271, 0.0796, 0.2023], ["H", "16b", 0.0522, 0.43, 0.299], ["H", "16b", 0.0588, 0.2762, 0.2232], ["H", "16b", 0.0929, 0.1978, 0.0339], ["H", "16b", 0.1168, 0.34, 0.4307], ["O", "16b", 0.0073, 0.2061, 0.7337], ["O", "16b", 0.0296, 0.3589, 0.9616], ["O", "16b", 0.0614, 0.1438, 0.5941], ["N", "16b", 0.013, 0.1631, 0.5945], ["N", "16b", 0.1034, 0.269, 0.2347]], "relaxed_in": "r²SCAN+rVV10", "starting_structure": "a measured one from the Crystallography Open Database"}, "ground_state": {"method": "r²SCAN+rVV10", "program": "dft", "energy_above_hull_meV_per_atom": 453, "magnetic_order": "none"}, "notes_on_the_results": {"notes": ["Every transition is moved up by 1.31 eV, which makes the least direct gap 3.43 eV, as in HSE06. The band gap in HSE06 is 3.39 eV, and without phonons nothing is absorbed between the two.", "The transition across r²SCAN+rVV10's least direct gap, at a point near k = (0, 0, 0.5), is weak: its Kane energy 2|p|²/m is 0.07 eV, as a mean over polarisations (0.10 along a, 0.11 along b and 0.00 along c). That is summed over the 3 transitions within about 0.03 eV of the lowest. The first transition at that point whose mean Kane energy is 1 eV or more lies 2.47 eV higher.", "Some polarisation reaches 1 per μm at 3.43 eV, but from 4.17 to 4.67 eV none does, and only at 4.89 eV do they all. By axis, it is first reached at 3.43 eV along a, 3.44 eV along b and 4.89 eV along c. In between, the strongest absorption falls back to 0.00 per μm, at 4.32 eV.", "Up to 10 eV, the mean ε₂, smoothed by 0.1 eV, has peaks of 3.2 at 5.8 eV, 6.8 at 7.0 eV and 1.2 at 8.7 eV.", "A weaker band lies below the main absorption, and the onset at 1 per μm may be either's."]}, "run_times": {"this_property": ["HSE06 single point with band energies (60 atoms, 40 k-points, bands at 1 k-point): 65 s on 32 vCPUs (Intel Xeon).", "r²SCAN+rVV10 single point with independent-particle optics (60 atoms, 40 k-points, 245 bands, k·p interpolation between the k-points): 1.8 min on 16 vCPUs (Intel Xeon).", "r²SCAN+rVV10 single point with independent-particle optics (60 atoms, 40 k-points, 1 k-point for the optics, 77 empty bands): 46 s on 16 vCPUs (Intel Xeon).", "Together these used 75 vCPU-minutes."]}}